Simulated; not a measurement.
{"formula": "MgAsS3", "space_group": "C2/m", "property": "band gap", "method": {"name": "HSE06, without phonons or spin–orbit coupling, but for the values that name the coupling", "program": "dft", "known_error": "In our tests on 150 semiconductors to which it gave 1 to 4 eV, HSE06 missed the measured gap by 0.3 eV on average, and was up to about 1 eV too narrow in ionic ones."}, "notes": ["HSE06's band edges were sought on its k-mesh, at points where the ground state's bands lie at or near their edges, and where its own levels pointed to a narrower gap. So a place that symmetry doesn't fix is usually taken from those bands, and is only rough.", "Coordinates of k are in the reciprocal axes of the conventional cell."], "structure": {"cell": {"a": 6.188, "b": 10.721, "c": 6.894, "beta": 107.61}, "sites": [["Mg", "4g", 0, 0.1672, 0], ["As", "4i", 0.4372, 0, 0.8184], ["S", "4i", 0.2453, 0, 0.2529], ["S", "8j", 0.2565, 0.3296, 0.2528]], "relaxed_in": "r²SCAN+rVV10", "starting_structure": "a calculated one from the Alexandria database"}, "values": {"band_gap_eV": 3.17, "gap_type": "indirect", "valence_top_at": "zone-boundary point k = (0, 1, 0.5)", "conduction_bottom_at": "near k = (0.66, 0, −0.52)", "least_direct_gap_eV": 3.21, "least_direct_gap_at": "near k = (0.66, 0, −0.52)", "band_gap_with_spin_orbit_eV": 3.17}, "ground_state": {"method": "r²SCAN+rVV10", "program": "dft", "energy_above_hull_meV_per_atom": 66, "band_gap_eV": 2.42, "magnetic_order": "none"}, "notes_on_the_results": {"notes": ["Spin–orbit coupling doesn't change the gap in r²SCAN on this structure, and so is taken not to change HSE06's."]}, "run_times": {"this_property": ["HSE06 single point with band energies (10 atoms, 45 k-points, bands at 10 k-points): 12 s on 16 vCPUs (AMD EPYC).", "r²SCAN single point, 2 runs (10 atoms): 9 s (45 k-points) and 17 s (180 k-points) on 4 vCPUs (AMD EPYC).", "r²SCAN single point with band energies (10 atoms, 45 k-points, bands at 99 k-points): 7 s on 16 vCPUs (AMD EPYC).", "r²SCAN single point with band energies, 2 runs (10 atoms, 45 k-points): 10 s (bands at 11 k-points) and 16 s (bands at 59 k-points) on 4 vCPUs (AMD EPYC).", "r²SCAN+SOC single point with band energies (10 atoms, 45 k-points, with a search for the band edges over many further k-points): 10 s on 16 vCPUs (AMD EPYC).", "Together these used 11 vCPU-minutes.", "Of these, the runs added for a study of the band edges with spin–orbit coupling (methods run: r²SCAN, r²SCAN+SOC) used 8.0 vCPU-minutes.", "A calculation may also rest on runs that weren't added for it."]}}